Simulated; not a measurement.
{"formula": "La2MgNiO6", "space_group": "R-3", "property": "self-trapping of a carrier as a small polaron", "of": {"carrier": "hole"}, "method": {"name": "r²SCAN supercell at one k-point, searched from several distortions in PBEsol, with the carrier's self-interaction avoided by taking its energy from an orbital of the distorted, neutral cell and its forces from a run with a twentieth of it, and corrected for the cell's size", "program": "VASP 6.6.1, with our DFT code for the permittivities, and pydefect 0.10.1 for the correction", "known_error": "In 34 cases in oxides and halides, of which only three were free holes, it agreed with measurement on whether a carrier traps itself."}, "notes": ["The supercell has 80 atoms, and its images lie 10.8 Å apart. In that cell, at one mean-value k-point, away from Γ, VASP relaxed four starting distortions with PBEsol, and then with r²SCAN the lowest that stayed localised. In r²SCAN, at that k-point, the undistorted cell's highest filled orbital is 90% on O and 6% on Ni, counting only what lies within spheres about the atoms. The hole's level is the energy of the highest filled orbital of the distorted, neutral cell.", "The remaining notes are on the crystal's structure and ground state.", "The gap in r²SCAN is typically 20 to 30% too narrow, by our tests."], "structure": {"cell": {"a": 5.474, "c": 13.174}, "sites": [["La", "6c", 0, 0, 0.2508], ["Mg", "3a", 0, 0, 0], ["Ni", "3b", 0, 0, 0.5], ["O", "18f", 0.0152, 0.4572, 0.2475]], "relaxed_in": "r²SCAN", "starting_structure": "a calculated one from the Materials Project"}, "values": {"trapping_energy_eV": null}, "ground_state": {"method": "r²SCAN", "program": "our DFT code", "energy_above_hull_meV_per_atom": 0, "magnetic_order": "none"}, "notes_on_the_results": {"notes": ["Self-trapping energy: not settled, since not every starting structure's relaxation finished, and one that didn't might have led to the lowest state.", "In the lowest localised structure that was reached in r²SCAN, by a relaxation that didn't finish, the hole gains 0.12 eV over a free one at the valence-band top, and its level lies 0.67 eV above that edge. That energy includes anything that the crystal would gain by the same distortion without the hole. These numbers, and the structure below, are only for information and may be wrong.", "22% of its orbital is on one O, with 12% on one Ni and 20% in all on three more O nearby. The first O's bond to Ni, of 1.87 Å, shortens by 0.02 Å, its bond to Mg, of 2.02 Å, lengthens by 0.03 Å, and its 4 bonds to La, of 2.45 to 3.02 Å, lengthen by between 0.03 and 0.10 Å.", "These energies already include pydefect's correction for the cell's small size, mostly for the ions' polarisation beyond it. It lowers the hole's energy by 0.27 eV and deepens its level by 0.50 eV, but those parts depend on the supercell. The correction uses a high-frequency permittivity of 6.0 to 6.1 by axis, and a static permittivity of 22 to 27 by axis."]}, "run_times": {"this_property": ["Our DFT code, r²SCAN single point (10 atoms, 98 k-points): 15 s on 4 vCPUs (Intel Xeon).", "Our DFT code, r²SCAN DFPT Γ-point phonons, permittivity and Born charges with their ground state (10 atoms, 5×5×5 k-mesh, further k-points of its own for the field's response): 14 s on 16 vCPUs (AMD EPYC).", "pydefect, finite-size charge corrections, 6 runs: 2 to 5 s each on 4 vCPUs (AMD EPYC), summing to 19 s."]}}